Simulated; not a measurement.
{"formula": "CoFeF4", "space_group": "Pnc2", "property": "altermagnetism and spin splitting", "method": {"name": "r²SCAN+U (U = 2.3 eV on Co and 2.5 eV on Fe)", "program": "dft", "known_error": "Its classing of a given order agreed with a second analysis for all 137 antiferromagnets in our tests, and r²SCAN overstated the largest splitting by 40% in the one metal that we set against photoemission (Yang et al., arXiv:2405.12575)."}, "notes": ["The remaining notes are on the crystal's structure and ground state.", "In our tests on five chlorides and bromides, the gap in r²SCAN with a U was up to 1.5 eV too narrow. We have tested no fluoride, whose gap may be several eV too narrow.", "r²SCAN+U can choose the wrong magnetic order, or give one to a crystal that really has none."], "structure": {"cell": {"a": 5.374, "b": 4.664, "c": 5.694}, "sites": [["Co", "2a", 0, 0, 0], ["Fe", "2b", 0.5, 0, 0.3009], ["F", "4c", 0.1635, 0.2331, 0.2651], ["F", "4c", 0.329, 0.7258, 0.5271]], "relaxed_in": "r²SCAN+U (U = 2.3 eV on Co and 2.5 eV on Fe)", "starting_structure": "a calculated one from the Alexandria database"}, "values": {"is_altermagnet": true, "largest_spin_moment_within_a_sphere_μB": 3.47, "wave_type": "d", "mean_splitting_in_the_top_1_eV_of_filled_states_eV": 0.014, "mean_splitting_in_the_bottom_1_eV_of_empty_states_eV": 0.01, "largest_splitting_in_those_filled_states_eV": 0.039, "is_clearly_below_other_sorts_of_order": true, "best_other_order_less_best_altermagnet_meV_per_magnetic_atom": 4.2}, "ground_state": {"method": "r²SCAN+U", "program": "dft", "energy_above_hull_meV_per_atom": 21, "magnetic_order": "antiferromagnetic"}, "notes_on_the_results": {"notes": ["In the calculated order, spins are parallel out to 3.19 Å, and opposed in all of the Co–Co pairs at 3.68 Å and in all of the Fe–Fe pairs at 3.68 Å. The real crystal's pattern can be another.", "It is an altermagnet, of d-wave type. No translation or inversion takes one spin's atoms to the other's, but a glide reflection does. So the two spins' bands are split, with a sign that changes across two surfaces through Γ. Of the orders that were searched, the best that isn't an altermagnet lies 4.2 meV per Co or Fe atom higher. That compares the best order of each sort on the structure and k-points of the search's rougher runs, and so leaves out what each gains by relaxing. An order that alternates from cell to cell is no altermagnet. For each of the 7 distinct ways to double the cell, the one that is most like this order was also run, with no atom moved from this order's own relaxed structure. The lowest of those, which alternates across the (100) planes, lies 4.2 meV per Co or Fe atom higher. The energy that is given for the best other order counts the lowest of the doubled cells too.", "The splittings leave out spin–orbit coupling, and are between each band and the same band of the other spin at its k-point. A mean splitting is over a mesh of 1,009 k-points that is skewed to keep off the planes where symmetry allows no splitting. The largest splitting found in the top 1 eV of the filled states is 0.039 eV, between −0.06 and −0.02 eV from the valence top, at a point near k = (0.25, 0.25, 0). Bands are paired in order of energy, which understates a splitting where they cross. Here k is in the reciprocal axes of the conventional cell.", "The remaining notes are on the crystal's structure and ground state.", "Another structure of this formula, one built by analogy with a form of NaMnF₄, in space group P2_1/c, lies 20 meV per atom below the crystal."]}, "run_times": {"this_property": ["r²SCAN+U single point with band energies (12 atoms, 256 k-points, bands at 504 k-points, spin-polarised): 58 s on 16 vCPUs (Intel Xeon).", "r²SCAN+U single point (12 atoms, 128 k-points, spin-polarised): 37 s on 4 vCPUs (Intel Xeon).", "r²SCAN+U single point, 7 runs (24 atoms, spin-polarised): from 21 s (64 k-points) to 65 s (4×4×4 k-mesh) on 16 vCPUs (Intel Xeon), summing to 4.2 min.", "Together these used 84 vCPU-minutes."]}}